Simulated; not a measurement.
{"formula": "ZnCo2Se4", "space_group": "Fd-3m", "property": "effective masses", "method": {"name": "r²SCAN without spin–orbit coupling or phonons, as the bare bands' conductivity masses, averaged over each edge's carriers at 300 K", "program": "The DFT code and BoltzTraP2 26.3.1", "known_error": "We have no test on the edges of a gap that may lie between d levels, whose masses depend strongly on the functional."}, "notes": ["The distance to the next band is the least at one k-point, among the states within 0.1 eV of the edge.", "Spin–orbit coupling splits a degenerate valence top, and in our tests on nine cubic crystals made the holes' density-of-states mass 1.8 times lighter.", "Coordinates of k are in the reciprocal axes of the conventional cell."], "caution": "Some of these results are doubtful; see the notes after them.", "structure": {"origin_choice": 2, "cell": {"a": 10.116}, "sites": [["Zn", "8a", 0.125, 0.125, 0.125], ["Co", "16d", 0.5, 0.5, 0.5], ["Se", "32e", 0.2644, 0.2644, 0.2644]], "relaxed_in": "r²SCAN", "starting_structure": "a calculated one from the Alexandria database"}, "values": {"electron_mass_mₑ": 0.81, "electron_density_of_states_mass_mₑ": 2.3, "effective_density_of_conduction_states_at_300_K_per_cm3": 8.8e+19, "conduction_bottom_at": "near k = (0.89, 0, 0)", "distance_to_the_next_conduction_band_eV": 0.0, "hole_mass_mₑ": 2.3, "hole_density_of_states_mass_mₑ": 5.2, "effective_density_of_valence_states_at_300_K_per_cm3": 3e+20, "valence_top_at": "Γ", "distance_to_the_next_valence_band_eV": 0.0}, "ground_state": {"method": "r²SCAN", "program": "dft", "energy_above_hull_meV_per_atom": 24, "magnetic_order": "none"}, "notes_on_the_results": {"notes": ["Three bands meet at the valence top, to within 5 meV.", "The gap of these bands, 0.49 eV, is well under HSE06's with spin–orbit coupling, 0.91, but HSE06 can overstate the gaps of such compounds, so either may be the nearer.", "The remaining notes are on the crystal's structure and ground state.", "In r²SCAN, a gap as narrow as this crystal's is often half the real one, or less."]}, "run_times": {"this_property": ["r²SCAN single point with band energies, 2 runs (14 atoms, 5×5×5 k-mesh): 8 s (bands at 1 k-point) and 12 s (bands at 16 k-points) on 4 vCPUs (AMD EPYC).", "r²SCAN single point with band energies, 5 runs (14 atoms, 5×5×5 k-mesh): from 11 s (bands at 94 k-points) to 26 s (bands at 320 k-points) on 16 vCPUs (AMD EPYC), summing to 93 s.", "BoltzTraP2, band interpolation and Boltzmann transport (14 atoms, 7 bands, 318 irreducible k-points): 9 s on 4 vCPUs (Intel Xeon).", "Together these used 27 vCPU-minutes."]}}